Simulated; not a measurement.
{"formula": "ZnGa2S4", "space_group": "P-42m", "property": "point defect", "of": {"defect": "Ga vacancy"}, "method": {"name": "r²SCAN supercell at one k-point, searched from several starting structures in PBEsol, corrected for its size, and set against HSE06's band edges", "program": "VASP 6.6.1, with our DFT code for the band edges and the permittivity, and pydefect 0.10.1 for the correction"}, "notes": ["Charges from +1 to −3 were calculated, in a supercell of 56 atoms whose images lie 10.8 Å apart. There, at one mean-value k-point, away from Γ, VASP relaxed 27 defect structures with PBEsol, and then, with r²SCAN, the best at each charge that the defect held. A relaxation stops, often at its first step in the second functional, once it is predicted to gain under 4 meV more in the first or 8 meV in the second, and that gain is counted. One that runs out of steps may have up to 50 meV left. The size correction (after Kumagai and Oba) uses a static permittivity of 8.5 to 9.1 by axis.", "At a charge of −1 or above, the vacancy's holes can bond the anions around it in many ways. So further starting structures brought those anions together, or moved one towards the empty site. The most promising new structures, if any, were also relaxed in r²SCAN, and count where it finds them clearly lower. A still lower one isn't ruled out.", "The remaining notes are on the crystal's structure and ground state.", "A real form can lie above another if it is made at high pressure or temperature. DFT can also misrank two forms, as r²SCAN puts rutile above anatase, and hcp Co above bcc.", "The gap in r²SCAN is typically 20 to 30% too narrow, by our tests."], "caution": "Some of these results are doubtful; see the notes after them.", "values": {"host_band_gap_eV": 3.17, "stable_charges": [1, -1, -2, -3], "further_charges_may_be_stable": true, "transition_levels": [{"charges": "+1/-1", "above_valence_band_eV": 1.43, "below_conduction_band_eV": 1.75}, {"charges": "-1/-2", "above_valence_band_eV": 2.15, "below_conduction_band_eV": 1.02}, {"charges": "-2/-3", "above_valence_band_eV": 2.2, "below_conduction_band_eV": 0.98}], "formation_energy_with_fermi_level_at_valence_band_top_eV": {"+1": 0.97, "0": 2.4, "-1": 3.82, "-2": 5.98, "-3": 8.18}, "formation_energy_with_fermi_level_in_mid_gap_eV": 2.23, "growth_for_these_energies": {"favours_the_defect": "most", "chemical_potentials_from_elements_at_0_K_eV": {"Ga": -2.11}, "in_equilibrium_with": ["elemental S", "solid ZnS from the Materials Project"]}, "opposite_growth": {"chemical_potentials_from_elements_at_0_K_eV": {"Ga": -0.45}, "in_equilibrium_with": ["solid ZnS from the Materials Project", "solid GaS from the Materials Project"], "adds_to_formation_energy_eV": 1.65}, "unpaired_electrons": {"+1": 0, "-1": 0, "-2": 1, "-3": 0}, "capture_of_a_carrier": {"charge_before": 1, "captures": "electron", "zero_phonon_line_eV": 1.74, "relaxation_energy_eV": 1.59, "mean_phonon_energy_meV": 24, "huang_rhys_factor": 66.8, "classical_barrier_to_nonradiative_capture_eV": 0.0, "emission_peak_if_radiative_eV": null, "emission_width_at_300_K_eV": null}}, "structure": {"cell": {"a": 5.191, "c": 5.387}, "sites": [["Zn", "1a", 0, 0, 0], ["Ga", "2f", 0.5, 0, 0.5], ["S", "4n", 0.2621, 0.2621, 0.2453]], "relaxed_in": "r²SCAN", "starting_structure": "a calculated one from the Materials Project"}, "ground_state": {"method": "r²SCAN", "program": "our DFT code", "energy_above_hull_meV_per_atom": 9, "magnetic_order": "none"}, "notes_on_the_results": {"notes": ["Aligned by the mean electrostatic potential, HSE06's valence-band top lies 0.42 eV below r²SCAN's, and its conduction-band bottom 0.21 eV above r²SCAN's, whose gap is 2.55 eV with the supercell's settings. Unless it is said below, a deep level stays put while those edges move, so its depth changes by that edge's shift.", "The level (+1/−1) takes more than one electron at once, but there the charge 0 lies 0.01 eV higher, so near that a negative U isn't shown.", "At a charge of −3, its 4 nearest S (at first 2.29 Å away) move by under 0.05 Å on average. At a charge of −2, with one unpaired electron and 90% of the atoms' spin on two S, its 4 nearest S (at first 2.29 Å away) move by up to 0.1 Å outwards and 0.4 Å inwards. At a charge of −1, its 4 nearest S (at first 2.29 Å away) move by up to 0.1 Å outwards and 0.6 Å inwards, and two S have formed a bond of 2.09 Å. At a charge of +1, its 4 nearest S (at first 2.29 Å away) move about 0.5 Å inwards, and 4 atoms have between them formed 2 S–S bonds of 2.09 Å.", "At a charge of +1 the defect can capture an electron from the conduction-band bottom, which frees 1.74 eV. The atoms then move, by 4.8 amu^½ Å in mass-weighted distance, and give 1.59 eV to phonons, so the emission peaks at 0.16 eV. Of that relaxation, 0.11 eV is the correction for the cell's size, mostly for the ions' polarisation beyond it. The motion and its forces are only those within the cell. By the forces that set off that motion, the phonons' mean energy is 24 meV, and so the Huang–Rhys factor is 67. That makes the band 0.46 eV wide at half its height in the cold, and 0.70 eV at 300 K. The two states' parabolas cross 0.00 eV up, which is the classical barrier to capture without light. Any error in HSE06's gap passes into these energies. This capture is at the level (+1/0), 1.43 eV above the valence-band top and 1.74 eV below the conduction-band bottom. That isn't among the levels above, since the state at a charge of 0 misses being stable by 0.01 eV where it comes nearest. In that state, with one unpaired electron and 91% of the atoms' spin on two S, its 4 nearest S (at first 2.29 Å away) move by 0.3 to 0.5 Å inwards, and two S have formed a bond of 2.09 Å. Stiff modes rule the phonons' mean energy, so the Huang–Rhys factor is a lower bound. By these energies so much of what the capture frees goes to phonons that it would hardly give light, so its peak and width are only for information. In our tests in GaN, this method's emission peaks were 0.15 to 0.9 eV too low.", "With the Fermi level at the conduction-band bottom, Zn on Ga's site and a distant vacancy of Zn together cost 1.7 eV less, so there this vacancy may turn into such a pair.", "With the Fermi level less than 0.45 eV below the conduction-band bottom its energy is below zero, so it would form until it had pushed the Fermi level back.", "The size correction reaches 2.4 eV, so the energy at a charge of −3 is less sure. The charge −2 is stable by only 0.02 eV, which is within this method's error, so it may not be stable at all. HSE06 often makes so wide a gap too narrow, by a few tenths of an eV or, in the widest, by over 2 eV, so levels may lie further from one edge or both than is given, and one just inside the true gap may be missed. The edges' error also passes into the formation energies of charged states, and of those with a shallow or localised carrier.", "The remaining notes are on the crystal's structure and ground state.", "The crystal lies 9 meV per atom above another structure of this formula, one from the Materials Project in space group I-4."], "on_the_method": {"known_error": "This sort of defect wasn't checked systematically, but donors' levels deeper than 0.1 eV were 0.4 eV from measured ones on average, and anion vacancies' 0.6 eV; formation energies were 0.5 eV off for Schottky and Frenkel pairs, nearly all in halides, and a like calculation of neutral oxygen vacancies was 0.8 eV off."}}, "run_times": {"this_property": ["Our DFT code, r²SCAN single point (7 atoms, 54 k-points): 8 s on 4 vCPUs (Intel Xeon).", "Our DFT code, HSE06 single point with band energies, 2 runs (7 atoms, 54 k-points): 19 s (bands at 1 k-point) and 43 s (bands at 4 k-points) on 16 vCPUs (Intel Xeon).", "Our DFT code, r²SCAN single point with band energies (7 atoms, 128 k-points, bands at 4 k-points): 9 s on 4 vCPUs (Intel Xeon).", "Our DFT code, r²SCAN DFPT Γ-point phonons, permittivity and Born charges with their ground state (7 atoms, 96 k-points, further k-points of its own for the field's response): 44 s on 4 vCPUs (AMD EPYC 9R45).", "pydefect, finite-size charge corrections, 27 runs: 2 to 3 s each on 4 vCPUs, summing to 60 s.", "Its runs, timed or not, include those on the perfect crystal, and any on an element, but not those behind its hull of competing phases."]}}